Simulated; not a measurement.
{"formula": "La2PdAu3In4", "space_group": "P-4m2", "property": "electric field gradients and quadrupole couplings", "method": {"name": "r²SCAN", "program": "dft", "known_error": "These runs use's own PAW data, which differ from the ground state's."}, "notes": ["The gradients are for atoms at rest. Vzz is the tensor's principal value of largest size. A coupling is the size of eQVzz/h, for the isotope's tabulated quadrupole moment Q (Stone, IAEA, INDC(NDS)-0833, 2021). A site's number counts its element's sites in the structure's order.", "Spin–orbit coupling is left out, which can move the gradients at and beside Au and In. In our tests it moved some heavy elements' by next to nothing, and Bi's in Bi₂Se₃ by over half.", "At La, In1 and In2, a coarser mesh of k-points may change the gradient by up to a quarter, or by 0.04 × 10²¹ V/m² where it is small."], "caution": "Some of these results are doubtful; see the notes after them.", "structure": {"cell": {"a": 4.603, "c": 11.262}, "sites": [["La", "2g", 0, 0.5, 0.2422], ["Pd", "1a", 0, 0, 0], ["Au", "1b", 0.5, 0.5, 0], ["Au", "2g", 0, 0.5, 0.6393], ["In", "1c", 0.5, 0.5, 0.5], ["In", "1d", 0, 0, 0.5], ["In", "2g", 0, 0.5, 0.876]], "relaxed_in": "r²SCAN", "starting_structure": "a calculated one from the Alexandria database"}, "values": {"sites": {"La": {"Vzz_1e21_V_per_m2": 4.42, "asymmetry": 0.13, "isotope": "139La", "quadrupole_coupling_size_MHz": 22.0, "highest_NQR_line_MHz": 4.71}, "Pd": {"Vzz_1e21_V_per_m2": null}, "Au1": {"Vzz_1e21_V_per_m2": -3.2, "asymmetry": 0.0, "Vzz_axis": "along c", "isotope": "197Au", "quadrupole_coupling_size_MHz": 42.4, "highest_NQR_line_MHz": 21.2}, "Au2": {"Vzz_1e21_V_per_m2": 1.35, "asymmetry": 0.5, "Vzz_axis": "along c (towards a neighbouring In)", "isotope": "197Au", "quadrupole_coupling_size_MHz": 17.8, "highest_NQR_line_MHz": 9.29}, "In1": {"Vzz_1e21_V_per_m2": -5.58, "asymmetry": 0.0, "isotope": "115In", "quadrupole_coupling_size_MHz": 104, "highest_NQR_line_MHz": 17.4}, "In2": {"Vzz_1e21_V_per_m2": -5.55, "asymmetry": 0.0, "isotope": "115In", "quadrupole_coupling_size_MHz": 104, "highest_NQR_line_MHz": 17.3}, "In3": {"Vzz_1e21_V_per_m2": null}}}, "ground_state": {"method": "r²SCAN", "program": "dft", "energy_above_hull_meV_per_atom": 35, "magnetic_order": "none"}, "notes_on_the_results": {"notes": ["In 10²¹ V/m², Vzz comes out as +0.54 (asymmetry 0.00) at Pd and +0.41 (asymmetry 0.07) at In3. That isn't given as a value, since it changes much with the k-points.", "At Au1, a coarser mesh of k-points changes the gradient by 13%.", "At Au2, a coarser mesh of k-points changes the gradient by 14%.", "By Löwdin's projections in the DFT code, Au1's d orbitals hold 9.62 electrons, and dxy + dx²−y² − (dxz + dyz)/2 − dz² is +0.01, with z along the axis of Vzz; Au2's d orbitals hold 9.60 electrons, and dxy + dx²−y² − (dxz + dyz)/2 − dz² is −0.01, with z along the axis of Vzz. These counts move charge from anions to cations, so they compare only between sites with like neighbours, and to about 0.03 electron. A positive imbalance makes Vzz more positive, but uneven p orbitals, which aren't counted, often outweigh it.", "The gradient at Au1 and Au2 is less sure than the known error says. Those of linear gold(I) were 11 to 38% too small, and those of square-planar gold(III) up to 1.9 mm/s off, most of all where the measured one is near zero."]}, "run_times": {"this_property": ["r²SCAN single point with electric field gradients (10 atoms, 1,620 k-points): 4.1 min on 4 vCPUs (Intel Xeon).", "r²SCAN single point with electric field gradients on a coarser k-mesh as a check (10 atoms, 768 k-points): 88 s on 4 vCPUs (Intel Xeon).", "r²SCAN single point (10 atoms, 384 k-points): 51 s on 4 vCPUs (AMD EPYC).", "Together these used 26 vCPU-minutes."]}}